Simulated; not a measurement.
{"material": "amorphous SiO₂/largely crystalline HfO₂ with an oxide layer of 75% Sc and 25% Ge", "family": "dipole layers between amorphous silica and largely crystalline hafnia", "design": {"dopant": "Ge", "codopant": "Sc", "share": 75}, "added_cations_1e14_per_cm2": {"Ge": 1.81, "Sc": 5.44}, "method": "Learned potentials made this structure. NEP89 quenched the two films, and PET-MAD relaxed them, and then, with every mass set to 25 u, melted the middle of the stack at 5000 K, held it at 3200 K for 4.5 ps, cooled it to 1400 K in 9 ps and then to 100 K, and relaxed it. r²SCAN at 500 eV (PAW, Γ point, dipole correction) then relaxed it for up to 12 steps, towards 0.12 eV/Å. Atoms tagged 0 stayed where the potentials put them, and those tagged 2 moved as one body. The undoped stacks' and crystalline oxides' values were calculated beforehand in the DFT code, with the same PAW files. A threshold shift is the vacuum step of a blank, which is the same stack with a layer of HfO₂, less this stack's.", "check_against_measurements": "This method missed its check: for six elements, differences between mean shifts were 0.32 V off, where 0.25 was allowed and predicting no change gives 0.44. That supports a large change's direction, and not its size. The other quantities are unchecked. No measured shift was compared for Ge. Measured with Sc alone, in other stacks: −0.05 V for a whole film of its oxide, with fixed charge taken out (Adachi et al., ECS Transactions 11(4), 157, 2007).", "limits": "There is no silicon channel, gate metal or fixed charge, and the layer was put at the interface by hand. The potentials have no explicit long-range electrostatics. PET-MAD's energies favour large dipoles more than r²SCAN's do, so it probably exaggerates differences between layers. The slab's free faces can set its gap. The melt's height is fixed by an assumed volume for each oxide, which the added thickness mostly repeats.", "note": "This is one small glass. Its step scatters from glass to glass by 0.6 to 1.2 V, depending on the layer, so only the mean of many is a prediction. A state's shares are as the DFT code divides it among the atoms, and another division would give other shares.", "zero_of_the_shifts": "The blank only adds HfO₂ to HfO₂, which should shift nothing, yet its vacuum step lies 0.26 ± 0.05 V from that of the stack with no layer, for an unknown cause. So the zero of these shifts is unsure by about that much, and those from the blank were mostly more negative than the measured ones. This layer's mean shift is negative from the blank and positive from the stack with no layer, so the calculation doesn't show which way it moves a threshold.", "threshold_shift_of_all_cells_V": {"mean": -0.05, "standard_error": 0.074, "cells": 128, "mean_from_the_stack_with_no_layer": 0.215}, "r2SCAN": {"vacuum_step_hafnia_less_silica_eV": -2.039, "slab_gap_eV": 4.151, "highest_filled_state_shares": {"Si": 0.02, "O": 0.94, "Hf": 0.01, "Sc": 0.03, "Ge": 0.0}, "lowest_empty_state_shares": {"Si": 0.0, "O": 0.41, "Hf": 0.54, "Sc": 0.01, "Ge": 0.03}, "threshold_shift_V": 0.53, "largest_force_left_eV_per_angstrom": 0.077, "dopants": {"Ge": {"effective_coordination_number": 4.47, "oxygen_bond_angstrom": 1.786, "share_of_its_oxygens_on_Si": 0.11, "share_of_its_oxygens_on_Hf": 0.78}, "Sc": {"effective_coordination_number": 4.46, "oxygen_bond_angstrom": 2.036, "share_of_its_oxygens_on_Si": 0.55, "share_of_its_oxygens_on_Hf": 0.3}}, "Si_O_Si_bridges": 40, "oxygens_on_one_Si": 16, "O_O_bonds": 0}, "structure_from_the_learned_potentials": {"cell_angstrom": [10.5, 10.5, 29.0], "elements": "Si O O O O O O Si O Si O O Si O Si Si O O O O O O O Si O Si Si Si O Si O O Si O Si O O O Si Si O O O O O O Si Si O O O O O O Si Si O O O O O Si Si O O O O Si O Si O Si O Hf Hf O Hf Hf Hf O O Hf Hf O O Hf Hf O Hf O O O O O O O Hf O Hf Hf O O O Hf O O O O O O Hf O O Hf O O O Hf O O O Hf O O O Hf O Hf O O O O O O O Hf Hf O Hf Hf O O O O Sc Sc O O Sc Sc O O O Ge O O O Sc O O Sc O Ge O O", "tags": "000101010101000101100110101010011100000101101001111000110010110010111110122221212221221211212122211112212211221111111222222112211121212112212111111111111111111111111", "positions_angstrom": [[4.192, 7.309, 6.363], [10.113, 2.678, 7.039], [5.676, 0.878, 5.241], [5.878, 0.888, 15.392], [7.445, 2.252, 6.747], [3.112, 8.804, 12.062], [2.158, 2.069, 6.518], [4.697, 8.813, 11.811], [2.629, 6.923, 6.136], [3.178, 1.938, 12.666], [1.363, 6.406, 8.464], [2.495, 5.228, 10.69], [7.486, 5.762, 8.698], [6.693, 7.176, 8.584], [5.198, 10.013, 6.06], [8.07, 0.382, 9.807], [8.448, 8.192, 6.497], [7.703, 5.164, 10.156], [8.669, 6.908, 11.888], [10.499, 6.681, 6.096], [5.989, 3.708, 5.373], [4.854, 4.754, 12.072], [1.248, 7.374, 11.086], [3.377, 1.341, 7.313], [8.853, 7.561, 14.942], [1.363, 6.176, 6.836], [8.451, 0.528, 12.69], [5.959, 2.256, 6.123], [3.999, 3.35, 9.854], [1.162, 3.162, 7.199], [6.44, 9.789, 7.081], [3.493, 2.413, 16.218], [1.208, 6.067, 10.106], [8.927, 0.273, 11.16], [8.837, 1.728, 7.344], [5.156, 6.067, 6.004], [8.263, 9.516, 8.9], [6.666, 4.734, 7.743], [5.213, 7.354, 9.201], [2.376, 3.226, 15.252], [4.788, 8.552, 5.457], [4.744, 2.145, 12.108], [4.834, 5.91, 9.791], [4.737, 2.256, 7.223], [6.514, 0.792, 10.232], [1.644, 3.34, 8.755], [6.424, 5.077, 6.149], [5.894, 1.078, 11.714], [3.085, 0.67, 13.646], [2.109, 4.749, 15.587], [0.997, 2.425, 15.598], [8.926, 6.031, 8.014], [8.643, 1.626, 8.951], [3.774, 10.405, 6.729], [6.538, 2.158, 16.066], [8.883, 5.434, 11.286], [4.245, 7.67, 7.961], [7.83, 5.786, 5.649], [5.072, 8.538, 10.266], [1.404, 4.589, 6.513], [2.578, 6.785, 13.548], [1.864, 7.85, 12.521], [8.938, 6.659, 6.504], [8.978, 0.225, 6.732], [0.907, 7.808, 16.146], [2.813, 1.052, 8.811], [10.33, 5.29, 10.509], [2.64, 2.433, 9.726], [2.286, 2.003, 11.271], [4.059, 4.781, 10.63], [5.513, 7.768, 12.734], [8.029, 9.513, 7.289], [6.16, 9.666, 18.113], [9.573, 1.507, 23.332], [4.325, 9.34, 22.231], [0.826, 7.902, 23.756], [6.074, 1.505, 23.333], [9.88, 1.412, 15.38], [9.573, 6.756, 23.331], [4.345, 9.569, 20.026], [2.575, 8.224, 21.939], [7.823, 9.343, 22.234], [2.575, 6.753, 23.328], [4.407, 1.546, 19.457], [0.821, 5.461, 23.698], [0.824, 4.09, 22.23], [9.536, 5.753, 19.58], [7.819, 5.463, 23.705], [2.678, 0.311, 19.664], [0.792, 9.834, 20.065], [7.825, 2.656, 23.758], [4.066, 9.024, 16.161], [6.074, 2.976, 21.943], [8.203, 2.065, 16.369], [7.825, 7.905, 23.759], [4.324, 7.902, 23.757], [7.823, 4.093, 22.232], [0.733, 4.284, 20.184], [7.804, 8.255, 18.435], [6.062, 0.438, 19.625], [7.816, 9.535, 20.107], [2.574, 2.973, 21.938], [4.322, 2.652, 23.757], [4.391, 8.411, 18.024], [7.819, 0.214, 23.707], [9.562, 0.254, 21.747], [5.304, 10.21, 12.263], [4.453, 6.882, 19.628], [0.827, 2.652, 23.756], [2.57, 0.249, 21.746], [2.718, 5.813, 19.572], [7.706, 6.827, 19.836], [4.291, 4.288, 20.056], [3.991, 3.12, 18.18], [8.495, 4.31, 12.392], [6.175, 7.171, 17.685], [2.664, 7.071, 17.852], [0.825, 9.34, 22.23], [9.573, 8.228, 21.943], [6.069, 0.253, 21.747], [0.821, 0.211, 23.7], [4.324, 4.091, 22.23], [2.571, 5.499, 21.745], [10.042, 1.979, 18.602], [7.388, 4.873, 17.73], [6.074, 6.754, 23.332], [6.068, 5.502, 21.745], [6.042, 5.593, 19.344], [7.75, 1.544, 19.601], [6.373, 3.509, 15.171], [4.325, 0.211, 23.702], [9.502, 9.573, 18.129], [6.075, 8.227, 21.943], [2.078, 2.031, 18.805], [9.562, 5.503, 21.746], [8.167, 3.137, 18.338], [9.469, 0.323, 19.651], [9.574, 2.978, 21.943], [2.574, 1.504, 23.33], [0.799, 8.255, 18.174], [4.324, 5.46, 23.701], [9.926, 4.331, 18.072], [7.896, 4.247, 20.076], [0.887, 6.869, 19.708], [6.748, 3.99, 13.133], [2.557, 6.592, 15.752], [9.516, 1.419, 13.506], [4.481, 6.266, 15.462], [7.649, 7.655, 13.334], [6.167, 5.474, 16.161], [2.82, 3.186, 13.666], [2.265, 4.36, 18.188], [4.913, 4.807, 17.708], [0.827, 3.317, 18.684], [2.477, 9.59, 18.149], [6.096, 2.368, 17.651], [7.155, 1.622, 12.611], [4.594, 6.204, 13.505], [9.49, 7.13, 18.077], [10.246, 10.071, 15.567], [4.015, 0.308, 15.355], [8.012, 9.655, 13.345], [10.313, 8.455, 14.903], [0.7, 8.591, 13.382], [6.619, 5.79, 14.043]]}, "structure_after_r2SCAN": {"cell_angstrom": [10.5, 10.5, 29.0], "elements": "Si O O O O O O Si O Si O O Si O Si Si O O O O O O O Si O Si Si Si O Si O O Si O Si O O O Si Si O O O O O O Si Si O O O O O O Si Si O O O O O Si Si O O O O Si O Si O Si O Hf Hf O Hf Hf Hf O O Hf Hf O O Hf Hf O Hf O O O O O O O Hf O Hf Hf O O O Hf O O O O O O Hf O O Hf O O O Hf O O O Hf O O O Hf O Hf O O O O O O O Hf Hf O Hf Hf O O O O Sc Sc O O Sc Sc O O O Ge O O O Sc O O Sc O Ge O O", "tags": "000101010101000101100110101010011100000101101001111000110010110010111110122221212221221211212122211112212211221111111222222112211121212112212111111111111111111111111", "positions_angstrom": [[4.192, 7.309, 6.363], [10.113, 2.678, 7.039], [5.676, 0.878, 5.241], [5.866, 0.678, 15.202], [7.445, 2.252, 6.747], [3.136, 8.763, 12.042], [2.158, 2.069, 6.518], [4.721, 8.758, 11.806], [2.629, 6.923, 6.136], [3.156, 1.85, 12.587], [1.363, 6.406, 8.464], [2.516, 5.176, 10.667], [7.486, 5.762, 8.698], [6.693, 7.176, 8.584], [5.198, 10.013, 6.06], [8.087, 0.372, 9.799], [8.448, 8.192, 6.497], [7.711, 5.174, 10.16], [8.735, 6.81, 11.941], [10.499, 6.681, 6.096], [5.989, 3.708, 5.373], [4.911, 4.622, 11.978], [1.286, 7.345, 11.01], [3.377, 1.341, 7.313], [8.811, 7.53, 14.967], [1.363, 6.176, 6.836], [8.502, 0.476, 12.664], [5.959, 2.256, 6.123], [4.012, 3.308, 9.793], [1.162, 3.162, 7.199], [6.44, 9.789, 7.081], [3.566, 2.262, 16.034], [1.232, 6.018, 10.074], [8.967, 0.257, 11.133], [8.837, 1.728, 7.344], [5.156, 6.067, 6.004], [8.263, 9.516, 8.9], [6.666, 4.734, 7.743], [5.213, 7.354, 9.201], [2.41, 3.106, 15.152], [4.788, 8.552, 5.457], [4.717, 2.018, 12.026], [4.833, 5.913, 9.794], [4.737, 2.256, 7.223], [6.525, 0.716, 10.237], [1.644, 3.34, 8.755], [6.424, 5.077, 6.149], [5.908, 0.985, 11.717], [3.014, 0.576, 13.547], [2.081, 4.619, 15.464], [1.07, 2.294, 15.604], [8.926, 6.031, 8.014], [8.643, 1.626, 8.951], [3.774, 10.405, 6.729], [6.535, 1.959, 15.842], [8.93, 5.366, 11.265], [4.245, 7.67, 7.961], [7.83, 5.786, 5.649], [5.083, 8.548, 10.254], [1.404, 4.589, 6.513], [2.624, 6.688, 13.421], [1.89, 7.784, 12.448], [8.938, 6.659, 6.504], [8.978, 0.225, 6.732], [0.934, 7.634, 16.006], [2.813, 1.052, 8.811], [10.362, 5.239, 10.474], [2.631, 2.423, 9.703], [2.245, 1.987, 11.225], [4.077, 4.729, 10.568], [5.532, 7.672, 12.678], [8.029, 9.513, 7.289], [6.232, 9.4, 17.864], [9.635, 1.187, 23.083], [4.388, 9.02, 21.982], [0.889, 7.582, 23.506], [6.136, 1.185, 23.083], [9.964, 1.28, 15.337], [9.635, 6.436, 23.082], [4.415, 9.272, 19.782], [2.637, 7.904, 21.689], [7.885, 9.023, 21.985], [2.637, 6.433, 23.079], [4.477, 1.241, 19.218], [0.883, 5.141, 23.448], [0.886, 3.77, 21.98], [9.61, 5.452, 19.345], [7.881, 5.143, 23.455], [2.758, 0.04, 19.423], [0.856, 9.521, 19.803], [7.888, 2.336, 23.509], [4.122, 8.76, 15.925], [6.137, 2.656, 21.694], [8.187, 1.864, 16.144], [7.888, 7.585, 23.509], [4.386, 7.582, 23.508], [7.885, 3.773, 21.983], [0.731, 3.922, 19.937], [7.89, 7.956, 18.164], [6.135, 0.139, 19.386], [7.888, 9.241, 19.855], [2.637, 2.653, 21.688], [4.384, 2.332, 23.507], [4.474, 8.145, 17.785], [7.882, -0.106, 23.458], [9.624, -0.066, 21.498], [5.353, 10.124, 12.325], [4.542, 6.614, 19.415], [0.889, 2.332, 23.507], [2.632, -0.071, 21.497], [2.816, 5.541, 19.338], [7.778, 6.549, 19.59], [4.369, 3.992, 19.846], [4.073, 2.861, 17.99], [8.582, 4.179, 12.312], [6.243, 6.914, 17.434], [2.723, 6.838, 17.669], [0.887, 9.02, 21.981], [9.635, 7.908, 21.694], [6.132, -0.067, 21.497], [0.883, -0.109, 23.45], [4.386, 3.771, 21.98], [2.633, 5.179, 21.496], [10.089, 1.666, 18.248], [7.449, 4.627, 17.523], [6.137, 6.434, 23.082], [6.13, 5.182, 21.496], [6.121, 5.315, 19.14], [7.815, 1.251, 19.333], [6.366, 3.322, 14.974], [4.387, -0.109, 23.453], [9.557, 9.295, 17.887], [6.138, 7.907, 21.694], [2.131, 1.752, 18.598], [9.624, 5.183, 21.496], [8.21, 2.872, 18.093], [9.519, 0.041, 19.388], [9.636, 2.658, 21.694], [2.637, 1.184, 23.08], [0.882, 8.002, 18.033], [4.386, 5.14, 23.452], [9.973, 4.051, 17.811], [7.951, 3.949, 19.846], [0.973, 6.548, 19.519], [6.81, 3.882, 12.985], [2.572, 6.443, 15.567], [9.575, 1.364, 13.473], [4.485, 6.003, 15.321], [7.647, 7.587, 13.316], [6.206, 5.264, 15.979], [2.831, 3.105, 13.571], [2.33, 4.087, 17.987], [4.953, 4.582, 17.544], [0.882, 3.028, 18.392], [2.564, 9.357, 17.896], [6.114, 2.154, 17.433], [7.176, 1.551, 12.594], [4.633, 6.062, 13.387], [9.599, 6.851, 17.892], [10.385, 9.958, 15.46], [4.018, 0.085, 15.171], [8.076, 9.591, 13.3], [10.322, 8.34, 14.825], [0.687, 8.46, 13.3], [6.668, 5.671, 13.924]]}, "run_times": ["melt and quench of 2 cells with the learned potential PET-MAD, 64 runs (165 atoms): 1,991 to 5,880 s each on 4 vCPUs (AMD EPYC, Intel Xeon).", "r²SCAN relaxation, 128 runs (165 atoms): 129 to 1,307 s each on 16 vCPUs (AMD EPYC, Intel Xeon).", "HSE06 single point, 4 runs (165 atoms): 437 to 1,139 s each on 16 vCPUs (AMD EPYC, Intel Xeon)."]}